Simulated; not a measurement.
{"formula": "Ag2ICl", "space_group": "I-42d", "property": "electric field gradients and quadrupole couplings", "method": {"name": "r²SCAN+rVV10", "program": "dft", "known_error": "In our tests on 74 crystals, 83 quadrupole couplings of various elements lay typically 10% from the measured ones, and within 25% four times in five, though small ones can be far off."}, "notes": ["The gradients are for atoms at rest. Vzz is the tensor's principal value of largest size. A coupling is the size of eQVzz/h, for the isotope's tabulated quadrupole moment Q (Stone, IAEA, INDC(NDS)-0833, 2021).", "Spin–orbit coupling is left out, which can move the gradients at and beside I. In our tests it moved some heavy elements' by next to nothing, and Bi's in Bi₂Se₃ by over half.", "The remaining notes are on the crystal's structure and ground state.", "r²SCAN+rVV10 puts Cu's and Ag's filled d levels too high, so such a compound's gap is typically 1 to 2 eV too narrow, and can close.", "With spin–orbit coupling a gap in r²SCAN+rVV10 is usually too narrow, so it needn't be nearer the real one than the gap without."], "values": {"sites": {"Ag": {"Vzz_1e21_V_per_m2": -1.98, "asymmetry": 0.1}, "I": {"Vzz_1e21_V_per_m2": -0.64, "asymmetry": 0.0, "isotope": "127I", "quadrupole_coupling_size_MHz": 10.6, "highest_NQR_line_MHz": 3.18}, "Cl": {"Vzz_1e21_V_per_m2": 3.15, "asymmetry": 0.0, "Vzz_axis": "along c", "isotope": "35Cl", "quadrupole_coupling_size_MHz": 6.22, "highest_NQR_line_MHz": 3.11}}}, "structure": {"cell": {"a": 6.05, "c": 13.096}, "sites": [["Ag", "8d", 0.2828, 0.25, 0.125], ["I", "4a", 0, 0, 0], ["Cl", "4b", 0, 0, 0.5]], "relaxed_in": "r²SCAN+rVV10", "starting_structure": "a calculated one from the Open Quantum Materials Database"}, "ground_state": {"method": "r²SCAN+rVV10", "program": "dft", "energy_above_hull_meV_per_atom": 58, "magnetic_order": "none"}, "notes_on_the_results": {"notes": ["By Löwdin's projections, Cl's p orbital along the axis of Vzz holds 1.85 electrons, and the two across it 1.88 each on average. These counts move charge from anions to cations, so they compare only between sites with like neighbours, and to about 0.03 electron. In our tests an imbalance of under 0.2 electron followed the gradient poorly."]}, "run_times": {"this_property": ["r²SCAN+rVV10 single point with electric field gradients (8 atoms, 144 k-points): 20 s on 4 vCPUs (Intel Xeon).", "r²SCAN+rVV10 single point (8 atoms, 144 k-points): 20 s on 4 vCPUs (Intel Xeon).", "Together these used 2.7 vCPU-minutes."]}}